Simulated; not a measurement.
{"formula": "Tl2MnPa2S6", "space_group": "C2/m", "property": "refractive index and optical absorption", "method": {"name": "r²SCAN+rVV10 by independent particles, moved to HSE06's gap, without excitons, local fields, phonons or spin–orbit coupling", "program": "dft", "known_error": "In our test on PbTe, whose gap spin–orbit coupling nearly closes, this method falsely made it a solar cell of 28% efficiency."}, "notes": ["Spin–orbit coupling, which is left out, splits a partly filled f shell, and may change the gap and this spectrum markedly.", "HSE06 can hold up moments and open a false gap in a compound that is really a metal, as many with one d electron or a mixed valence are.", "The onsets share the error of HSE06's gap. We have no test on such magnets, and in our tests on four magnetic dioxides of actinides HSE06 missed the measured gap by 0.3 eV on average.", "The remaining notes are on the crystal's structure and ground state.", "Few compounds of Pa have been made, so a missing competing phase is likelier than usual.", "A partly filled 5f shell has several states in r²SCAN, and a calculation can end in one that is up to 0.1 eV per atom above the lowest, with another gap and another ranking of the magnetic orders.", "r²SCAN puts the filled 5f levels of protactinium too high and the empty ones too low, so the real gap may be much wider than r²SCAN's.", "With spin–orbit coupling a gap in r²SCAN+rVV10 is usually too narrow, so it needn't be nearer the real one than the gap without.", "r²SCAN+rVV10 can choose the wrong magnetic order, or give one to a crystal that really has none."], "caution": "Some of these results are doubtful; see the notes after them.", "values": {"refractive_index_at_long_wavelengths": 2.47, "electronic_permittivity": 6.08, "refractive_index_at_589_nm": 2.67, "refractive_index_at_589_nm_by_polarisation": {"at 5° from c": 2.42, "along b": 2.77, "nearly perpendicular to the bc plane": 2.8}, "birefringence_at_long_wavelengths": 0.085, "birefringence_at_589_nm": 0.373, "abbe_number": null, "onset_of_direct_absorption_at_1_per_μm_eV": 1.79, "onset_above_band_gap_eV": 0.18, "onset_of_direct_absorption_at_10_per_μm_eV": 2.42, "direct_absorption_at_589_nm_per_μm": 5.7, "efficiency_of_an_ideal_solar_cell_0.5_μm_thick_by_direct_absorption_percent": 23.8}, "structure": {"cell": {"a": 6.832, "b": 11.84, "c": 7.846, "beta": 106.81}, "sites": [["Tl", "4g", 0, 0.1666, 0], ["Mn", "2c", 0, 0, 0.5], ["Pa", "4h", 0, 0.3338, 0.5], ["S", "4i", 0.2549, 0, 0.3079], ["S", "8j", 0.2299, 0.165, 0.6973]], "relaxed_in": "r²SCAN+rVV10", "starting_structure": "a calculated one from the Alexandria database"}, "ground_state": {"method": "r²SCAN+rVV10", "program": "dft", "energy_above_hull_meV_per_atom": 79, "magnetic_order": "ferrimagnetic", "kind_of_order_is_decided_in_this_method": false}, "notes_on_the_results": {"notes": ["Spin–orbit coupling takes much of r²SCAN+rVV10's gap, so this spectrum, which lacks it, may be far from the real one.", "Every transition is moved up by 1.47 eV, which makes the least direct gap 1.74 eV, as in HSE06. The band gap in HSE06 is 1.60 eV, and without phonons nothing is absorbed between the two.", "The transition across r²SCAN+rVV10's least direct gap, at Γ, is forbidden or nearly so: its Kane energy 2|p|²/m is under 0.01 eV. No transition at that point up to 3.0 eV higher has a mean Kane energy of 1 eV.", "The polarisations' onsets lie close together: their spread, from where one reaches 1 per μm to where all do, is 0.05 eV.", "Up to 9 eV, the mean ε₂, smoothed by 0.1 eV, has peaks of 1.7 at 2.5 eV and 10 at 6.7 eV.", "Light of 589 nm lies above the direct gap, so the index there is the real part of a complex one, which we haven't tested and which can change fast with the wavelength. The mean index doesn't rise from 656 nm to 486, where it is 2.76 and 2.51, so it has no Abbe number.", "Sunlight (AM1.5G) offers 25.4 mA/cm² above the band gap of 1.60 eV, of which a film 500 nm thick on a mirror, with no reflection at its front, absorbs 20.0 by direct transitions. With only the radiative loss of a perfect absorber with that gap, a film's efficiency would be 23.8%. That is as uncertain as the absorption near the edge.", "The shift exceeds the gap that it corrects, so the strength of the absorption near the edge is uncertain. Where that absorption is strong, the index is uncertain too, even at long wavelengths. In a magnet one shift for all transitions is crude, and those within an ion's own shell, which colour many such crystals, are missing. With Tl and Pa, spin–orbit coupling could lower the edge by anything from almost nothing to about 1.2 eV, and no value from this spectrum is corrected for that. If p, d or f levels of Tl and Pa form a band edge, spin–orbit coupling mixes them, which can brighten a weak or forbidden transition, though not one that parity forbids. r²SCAN+rVV10 misplaces the f levels of Pa, so the transitions from or to them are unreliable.", "The remaining notes are on the crystal's structure and ground state.", "The ground state's moments on protactinium are the spins alone, without the orbital moments that spin–orbit coupling brings. The real moments on protactinium, and their order, may be quite different, or they may vanish.", "The magnetic order is undecided, since the lowest states are too close to rank with confidence.", "The gap depends on the order: in r²SCAN+rVV10 and on the same k-points, another state, with opposed spins and no net moment, has a gap that is 0.19 eV wider.", "Against the structure on which the magnetic orders were first compared, the lowest one's relaxation strains the crystal by up to 2.0%."]}, "run_times": {"this_property": ["HSE06 single point with band energies, 2 runs (11 atoms, 3×3×3 k-mesh, bands at 9 k-points, spin-polarised): 3.1 to 9.9 min each on 16 vCPUs (AMD EPYC).", "PBEsol+U single point, 2 runs (11 atoms, 12 k-points, spin-polarised): 9 to 24 s each on 4 vCPUs (AMD EPYC).", "PBEsol+U single point (11 atoms, 12 k-points, spin-polarised): 39 s on 16 vCPUs (AMD EPYC).", "PBEsol+U search for the lowest filling of the orbitals (11 atoms, 12 k-points, spin-polarised, light settings): 96 s on 4 vCPUs (AMD EPYC).", "r²SCAN+rVV10 single point with independent-particle optics, 2 runs (11 atoms, 144 k-points, spin-polarised): 74 s (1 k-point for the optics, 44 empty bands) and 45 min (84 empty bands, k·p interpolation between the k-points) on 16 vCPUs.", "Together these used 16 vCPU-hours."]}}